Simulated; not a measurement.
{"formula": "NbBi", "space_group": "Pmma", "property": "Bader charges", "method": {"name": "r²SCAN+rVV10, with Bader's analysis of the density", "program": "our DFT code", "known_error": "In our tests on over 100 crystals, our DFT code's and VASP's mean charges of an element differed by 0.01 e in the median, and by about 0.3 e at most, in perchlorates, where our DFT code's match a calculation with all the electrons."}, "notes": ["Sites are numbered by element in the order of the structure's list, and are given only where an element's atoms differ by 0.05 e or more.", "A Bader charge is not an oxidation state: in a salt it's usually smaller, and in an alloy it also counts how the atoms share the space.", "Our own script averages the atoms' charges, and gives any maximum of the density on a bond between two like atoms of a non-metal or metalloid to those atoms.", "Electrons between the atoms, as in an electride, count as an atom's unless the density has a maximum there.", "The values leave out spin–orbit coupling."], "caution": "The crystal's structure or ground state is in some doubt; see the notes after the results.", "structure": {"cell": {"a": 5.62, "b": 4.604, "c": 7.794}, "sites": [["Nb", "2a", 0, 0, 0], ["Nb", "2f", 0.25, 0.5, 0.1189], ["Bi", "2e", 0.25, 0, 0.3556], ["Bi", "2f", 0.25, 0.5, 0.7489]], "relaxed_in": "r²SCAN+rVV10", "starting_structure": "a calculated one from the Open Quantum Materials Database"}, "values": {"mean_charges_e": {"Nb": 0.39, "Bi": -0.39}, "charges_of_unlike_sites_e": {"Nb1": 0.31, "Nb2": 0.46}, "mean_basin_volumes_Å3": {"Nb": 17.7, "Bi": 32.7}}, "ground_state": {"method": "r²SCAN+rVV10", "program": "our DFT code", "energy_above_hull_meV_per_atom": 90, "magnetic_order": "none"}, "notes_on_the_results": {"notes": ["The remaining notes are on the crystal's structure and ground state.", "Another structure of this formula, one from our own calculations in space group P4/nmm, lies 88 meV per atom below the crystal."]}, "run_times": {"this_property": ["Our DFT code, r²SCAN+rVV10 single point with Bader charges (8 atoms, 450 k-points): 14 s on 16 vCPUs (AMD EPYC)."]}}